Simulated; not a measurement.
{"formula": "HfRhP", "space_group": "P2_1/m", "property": "band gap", "method": {"name": "HSE06, without phonons or spin–orbit coupling", "program": "dft", "known_error": "In our tests HSE06 closed several narrow gaps, of up to 0.3 eV, and an optical one of 0.75 eV. A zero can also be false where the real crystal has a lower symmetry."}, "caution": "The crystal's structure or ground state is in some doubt; see the notes after the results.", "values": {"band_gap_eV": 0.0}, "structure": {"cell": {"a": 6.437, "b": 3.787, "c": 11.063, "beta": 90.28}, "sites": [["Hf", "2e", 0.0309, 0.25, 0.2103], ["Hf", "2e", 0.5318, 0.25, 0.1196], ["Hf", "2e", 0.6557, 0.25, 0.4208], ["Rh", "2e", 0.0103, 0.25, 0.5929], ["Rh", "2e", 0.1476, 0.25, 0.9575], ["Rh", "2e", 0.6271, 0.25, 0.7066], ["P", "2e", 0.2423, 0.25, 0.4185], ["P", "2e", 0.2642, 0.25, 0.7503], ["P", "2e", 0.7556, 0.25, 0.9159]], "relaxed_in": "r²SCAN", "starting_structure": "a calculated one from the Alexandria database"}, "ground_state": {"method": "r²SCAN", "program": "dft", "energy_above_hull_meV_per_atom": 16, "band_gap_eV": 0.0, "band_gap_with_spin_orbit_eV": 0.0, "magnetic_order": "none"}, "notes_on_the_results": {"notes": ["The remaining notes are on the crystal's structure and ground state.", "The crystal lies 16 meV per atom above another structure of this formula, one built by analogy with a form of ZrRhP, in space group Pnma."]}, "run_times": {"this_property": ["HSE06 single point with band energies (18 atoms, 72 k-points, bands at 9 k-points): 1.7 min on 16 vCPUs (Intel Xeon)."]}}